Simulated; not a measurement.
{"formula": "Ni2IrZn8", "space_group": "C2/m", "property": "orbital make-up of the electronic states", "method": {"name": "r²SCAN, with Löwdin's projections of the states", "program": "our DFT code", "known_error": "In our tests on 61 crystals, our DFT code and VASP agreed within 0.05 eV on a centre and 1 point on a share nine times in ten, but another choice of orbitals often changes a share by 10 to 60% of itself, and typically moves a centre by 0.1 eV, or by 0.3 for an early metal's d and 0.7 for a metal's p."}, "notes": ["Our DFT code projects the states on free atoms' orbitals, made orthogonal by Löwdin's method, and our own script averages over energy, so counts and shares are approximate.", "A shell's centre is the mean energy of the middle 80% of its filled states, over all its element's atoms, and its marks are the means around their 10% and 90% points. Its count includes its share of the bonds, so a formally empty shell has one too.", "In our tests against measurement (in arXiv:1505.05245 and arXiv:2007.11150), r²SCAN put the d states of Zn and Cd 1.6 to 3.2 eV too high.", "Energies are from the Fermi level, and states are counted down to −12 eV, or −17 for Zn 3d. A shell may have gaps between its marks, so its centre is a mean and needn't be a level. Weight in a distant band can pull a mark far out, and the centre too.", "Densities of states are of both spins, and are converged to about 5%, except beside narrow peaks and in dips. Those at the Fermi level are averaged over about 0.1 eV, so beside a steep edge they take in its tail.", "These states are calculated without spin–orbit coupling, which would split Ir 5d."], "caution": "Some of these results are doubtful; see the notes after them.", "values": {"filled_shells": {"Ni 3d": {"electrons_per_atom": 9.1, "centre_eV": -1.75, "lower_mark_eV": -3.2, "upper_mark_eV": -1.0}, "Ir 5d": {"electrons_per_atom": 8.6, "centre_eV": -2.71, "lower_mark_eV": -5.8, "upper_mark_eV": -1.1}, "Zn 3d": {"electrons_per_atom": 10.0, "centre_eV": -7.68, "lower_mark_eV": -8.4, "upper_mark_eV": -7.0}}, "states_at_the_fermi_level_per_eV_per_atom": 0.27, "mean_states_per_eV_per_atom_in_ranges_from_the_fermi_level": {"−1.5 to 0 eV": 0.7, "−0.3 to 0 eV": 0.29, "0 to 0.3 eV": 0.26, "0 to 1.5 eV": 0.26}, "shares_at_the_fermi_level_percent": {"Ni 3d": 25, "Ir 5d": 14, "Zn 3d": 2, "the rest": 59}, "states_at_the_fermi_level_per_eV_per_atom_of_its_element": {"Ni 3d": 0.37, "Ir 5d": 0.42, "Zn 3d": 0.007}}, "structure": {"cell": {"a": 13.242, "b": 3.785, "c": 6.1, "beta": 111.1}, "sites": [["Ni", "4i", 0.273, 0, 0.351], ["Ir", "2a", 0, 0, 0], ["Zn", "4i", 0.1058, 0, 0.4586], ["Zn", "4i", 0.1813, 0, 0.9077], ["Zn", "4i", 0.3558, 0, 0.8006], ["Zn", "4i", 0.4555, 0, 0.2691]], "relaxed_in": "r²SCAN", "starting_structure": "a calculated one from the Alexandria database"}, "ground_state": {"method": "r²SCAN", "program": "our DFT code", "energy_above_hull_meV_per_atom": 32, "magnetic_order": "none"}, "notes_on_the_results": {"notes": ["Within 1.5 eV of the Fermi level the density of states, per eV and atom and averaged over about 0.1 eV, is highest (1.62) at −1.45 eV. It stays above half of that from −2.73 to −1.02 eV, which reaches beyond those 1.5 eV. Within 1.5 eV of the Fermi level it is lowest (0.22) at +1.45 eV.", "The rest of the states lies in shells that aren't named, such as most elements' outer s, or in no orbital, as between the atoms. At the Fermi level it is so large that the named shells are a poor description. Most metals' empty p shells aren't projected on, so their neighbours' counts and shares take in part of that weight."]}, "run_times": {"this_property": ["Our DFT code, r²SCAN single point with density of states (11 atoms, 600 k-points, 3,888-point k-mesh for the density of states): 80 s on 16 vCPUs (AMD EPYC)."]}}